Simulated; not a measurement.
{"formula": "Y2CuAg", "space_group": "Amm2", "property": "electric field gradients and quadrupole couplings", "method": {"name": "r²SCAN", "program": "dft", "known_error": "In our tests on 74 crystals, 83 quadrupole couplings of various elements lay typically 10% from the measured ones, and within 25% four times in five, though small ones can be far off."}, "notes": ["The gradients are for atoms at rest. Vzz is the tensor's principal value of largest size. A coupling is the size of eQVzz/h, for the isotope's tabulated quadrupole moment Q (Stone, IAEA, INDC(NDS)-0833, 2021). A site's number counts its element's sites in the structure's order."], "caution": "Some of these results are doubtful; see the notes after them.", "values": {"sites": {"Y1": {"Vzz_1e21_V_per_m2": -2.3, "asymmetry": 0.91}, "Y2": {"Vzz_1e21_V_per_m2": 1.42, "asymmetry": 0.93}, "Cu": {"Vzz_1e21_V_per_m2": -3.62, "asymmetry": 0.43, "Vzz_axis": "along a", "isotope": "63Cu", "quadrupole_coupling_size_MHz": 19.2, "highest_NQR_line_MHz": 9.91}, "Ag": {"Vzz_1e21_V_per_m2": -9.13, "asymmetry": 0.57}}}, "structure": {"cell": {"a": 4.637, "b": 3.761, "c": 10.64}, "sites": [["Y", "2a", 0, 0, 0], ["Y", "2b", 0.5, 0, 0.28], ["Cu", "2a", 0, 0, 0.7165], ["Ag", "2b", 0.5, 0, 0.5647]], "relaxed_in": "r²SCAN", "starting_structure": "a calculated one from the Alexandria database"}, "ground_state": {"method": "r²SCAN", "program": "dft", "energy_above_hull_meV_per_atom": 40, "magnetic_order": "none"}, "notes_on_the_results": {"notes": ["By Löwdin's projections, Cu's d orbitals hold 9.71 electrons, and dxy + dx²−y² − (dxz + dyz)/2 − dz² is 0.00, with z along the axis of Vzz. These counts move charge from anions to cations, so they compare only between sites with like neighbours, and to about 0.03 electron. A positive imbalance makes Vzz more positive, but uneven p orbitals, which aren't counted, often outweigh it.", "At Y1, Y2 and Ag, a coarser mesh of k-points may change the gradient by up to a quarter, or by 0.04 × 10²¹ V/m² where it is small.", "Where the asymmetry is near 1, Vzz's sign and axis say little.", "The remaining notes are on the crystal's structure and ground state.", "Another structure of this formula, one built by analogy with a form of Tb₂CuAg, in space group P4/mmm, lies 28 meV per atom below the crystal."]}, "run_times": {"this_property": ["r²SCAN single point with electric field gradients, 2 runs (4 atoms): 30 s (4,224 k-points) and 56 s (10,890 k-points) on 16 vCPUs (Intel Xeon).", "r²SCAN single point (4 atoms, 2,240 k-points): 49 s on 4 vCPUs (Intel Xeon).", "Together these used 26 vCPU-minutes."]}}